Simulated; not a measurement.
{"formula": "NaTl2HgCl5", "space_group": "Cmc2_1", "property": "Bader charges", "method": {"name": "r²SCAN+rVV10, with Bader's analysis of the density", "program": "our DFT code", "known_error": "In our tests on over 100 crystals, our DFT code's and VASP's mean charges of an element differed by 0.01 e in the median, and by about 0.3 e at most, in perchlorates, where our DFT code's match a calculation with all the electrons."}, "notes": ["Sites are numbered by element in the order of the structure's list, and are given only where an element's atoms differ by 0.05 e or more.", "A Bader charge is not an oxidation state: in a salt it's usually smaller, and in an alloy it also counts how the atoms share the space.", "Our own script averages the atoms' charges, and gives any maximum of the density on a bond between two like atoms of a non-metal or metalloid to those atoms.", "The values leave out spin–orbit coupling.", "The remaining notes are on the crystal's structure and ground state.", "Without spin–orbit coupling, the gap in r²SCAN+rVV10 of a halide of Tl or Pb is typically about 10% too narrow."], "values": {"mean_charges_e": {"Na": 0.87, "Tl": 0.75, "Hg": 0.95, "Cl": -0.66}, "charges_of_unlike_sites_e": {"Cl1": -0.74, "Cl2": -0.65, "Cl3": -0.63, "Cl4": -0.61, "Cl5": -0.69}, "mean_basin_volumes_Å3": {"Na": 9.5, "Tl": 30.5, "Hg": 20.4, "Cl": 30.7}}, "structure": {"cell": {"a": 4.157, "b": 17.402, "c": 13.507}, "sites": [["Na", "4a", 0, 0.026, 0], ["Tl", "4a", 0, 0.3591, 0.162], ["Tl", "4a", 0, 0.3992, 0.7702], ["Hg", "4a", 0, 0.2878, 0.4437], ["Cl", "4a", 0, 0.0116, 0.6854], ["Cl", "4a", 0, 0.1397, 0.4596], ["Cl", "4a", 0, 0.1829, 0.0732], ["Cl", "4a", 0, 0.2227, 0.8084], ["Cl", "4a", 0, 0.4341, 0.3958]], "relaxed_in": "r²SCAN+rVV10", "starting_structure": "a calculated one from the Alexandria database"}, "ground_state": {"method": "r²SCAN+rVV10", "program": "our DFT code", "energy_above_hull_meV_per_atom": 50, "magnetic_order": "none"}, "run_times": {"this_property": ["Our DFT code, r²SCAN+rVV10 single point with Bader charges (18 atoms, 96 k-points): 28 s on 16 vCPUs (Intel Xeon)."]}}